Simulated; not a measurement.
{"formula": "Cm4Po3S4", "space_group": "C2/m", "property": "refractive index and optical absorption", "method": {"name": "r²SCAN+rVV10 by independent particles, moved to HSE06's gap, without excitons, local fields, phonons or spin–orbit coupling", "program": "dft", "known_error": "We have no test on magnets, and in our tests on 54 other crystals with direct gaps over 1.2 eV, it missed the refractive index measured below the gap by 3% on average."}, "notes": ["Spin–orbit coupling, which is left out, may change the gap and this spectrum.", "The onsets share the error of HSE06's gap. We have no test on such magnets, and in our tests on four magnetic dioxides of actinides HSE06 missed the measured gap by 0.3 eV on average.", "Coordinates of k are in the reciprocal axes of the conventional cell.", "The remaining notes are on the crystal's structure and ground state.", "Nearly all the compounds of Cm and Po from which the hull is built are copies of like elements' compounds, so a missing competing phase is likelier than usual.", "The ground state's two gaps alone don't show whether spin–orbit coupling has inverted the bands.", "Without spin–orbit coupling, the gap in r²SCAN+rVV10 of a compound of Pb, Bi or Po can be far wider than the real one, as it is in PbTe and Bi₂Te₃.", "With spin–orbit coupling a gap in r²SCAN+rVV10 is usually too narrow, unless the bands are inverted, so it needn't be nearer the real one than the gap without.", "r²SCAN+rVV10 can choose the wrong magnetic order, or give one to a crystal that really has none."], "values": {"refractive_index_at_long_wavelengths": 3.07, "electronic_permittivity": 9.49, "refractive_index_at_589_nm": 3.46, "refractive_index_at_589_nm_by_polarisation": {"at 39° from a": 3.82, "along b": 3.21, "at 51° from c": 3.36}, "birefringence_at_long_wavelengths": 0.68, "birefringence_at_589_nm": 0.6, "abbe_number": null, "onset_of_direct_absorption_at_1_per_μm_eV": 1.7, "onset_above_band_gap_eV": 0.0, "onset_of_direct_absorption_at_10_per_μm_eV": 1.86, "direct_absorption_at_589_nm_per_μm": 26, "efficiency_of_an_ideal_solar_cell_0.5_μm_thick_by_direct_absorption_percent": 28.5}, "structure": {"cell": {"a": 6.842, "b": 14.326, "c": 6.819, "beta": 101.48}, "sites": [["Cm", "8j", 0.2375, 0.3391, 0.7437], ["Po", "2a", 0, 0, 0], ["Po", "4i", 0.3587, 0, 0.6431], ["S", "4g", 0, 0.2768, 0], ["S", "4h", 0, 0.2149, 0.5]], "relaxed_in": "r²SCAN+rVV10", "starting_structure": "a guess, made by putting other elements into another crystal's structure, with its cell estimated from like compounds, by learned potentials and a fit to DFT's volumes"}, "ground_state": {"method": "r²SCAN+rVV10", "program": "dft", "energy_above_hull_meV_per_atom": 3, "magnetic_order": "antiferromagnetic"}, "notes_on_the_results": {"notes": ["Every transition is moved up by 0.30 eV, which makes the least direct gap 1.70 eV, as in HSE06. That is also its band gap.", "The transition across r²SCAN+rVV10's least direct gap, at the zone-boundary point k = (0, 0, 0.5), is allowed: its Kane energy 2|p|²/m is 3.09 eV, as a mean over polarisations.", "Some polarisation reaches 1 per μm at 1.70 eV, and at 2.34 eV all of them do, a spread of 0.64 eV. The first polarisation lies at 34° from c and the last at 50° from c, 84° apart.", "Up to 9 eV, the mean ε₂, smoothed by 0.1 eV, has peaks of 8.3 at 2.0 eV, 8.8 at 3.0 eV and 10 at 4.6 eV.", "Light of 589 nm lies above the direct gap, so the index there is the real part of a complex one, which we haven't tested and which can change fast with the wavelength. The mean index doesn't rise from 656 nm to 486, where it is 3.99 and 3.41, so it has no Abbe number.", "The mean indices, the absorption, its onsets and the efficiency are from n and k averaged over the three principal polarisations, whose permittivities are the eigenvalues of the complex tensor. The electronic permittivity is the mean of those eigenvalues in the static limit, and so needn't be the mean index squared. At 589 nm the three polarisations have indices of 3.21, 3.36 and 3.82, and coefficients 4πk/λ of 0.11, 0.38 and 78 per μm. The onsets that are given for single polarisations are for linear ones, which needn't be these. Where the polarisations differ much, a real film or powder can be far from their mean, depending on its grains' size and orientation.", "Sunlight (AM1.5G) offers 22.4 mA/cm² above the band gap of 1.70 eV, of which a film 500 nm thick on a mirror, with no reflection at its front, absorbs 22.1. With only the radiative loss of a perfect absorber with that gap, a film's efficiency would be 28.5%.", "In a magnet one shift for all transitions is crude, and those within an ion's own shell, which colour many such crystals, are missing. With Cm and Po, spin–orbit coupling could lower the edge by anything from almost nothing to about 1.2 eV, and no value from this spectrum is corrected for that. If p, d or f levels of Cm and Po form a band edge, spin–orbit coupling mixes them, which can shrink the spread between polarisations. r²SCAN+rVV10 misplaces the f levels of Cm, so the transitions from or to them are unreliable."]}, "run_times": {"this_property": ["HSE06 single point with band energies (11 atoms, 3×3×3 k-mesh, bands at 10 k-points, spin-polarised): 8.1 min on 16 vCPUs (Intel Xeon).", "PBEsol+U single point (11 atoms, 12 k-points, spin-polarised): 24 s on 4 vCPUs (Intel Xeon).", "HSE06 single point (11 atoms, 3×3×3 k-mesh, spin-polarised): 3.4 min on 16 vCPUs (Intel Xeon).", "r²SCAN+rVV10 single point with independent-particle optics, 2 runs (11 atoms, 135 k-points, spin-polarised): 2.3 min (1 k-point for the optics, 66 empty bands) and 32 min (106 empty bands, k·p interpolation between the k-points) on 16 vCPUs (Intel Xeon).", "Together these used 12 vCPU-hours."]}}